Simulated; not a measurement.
{"title": "A matched pair for the selective deposition of Mo: MoCl₅, with no inhibitor, on oxidised Mo and on SiO₂", "precursor": "MoCl₅ [molybdenum pentachloride]", "co-reactant": "H₂ [hydrogen]", "series": ["Selective deposition: MoCl₅ [molybdenum pentachloride], with no inhibitor, on two surfaces. The first is each member in turn, and the second is amorphous SiO₂ with 4.1 OH per nm²", "Selective deposition: each precursor, with no inhibitor, on two surfaces. The first is amorphous MoO₃ with 4.1 OH per nm² (a model of molybdenum's native oxide), and the second is amorphous SiO₂ with 4.1 OH per nm²"], "method": "Plane-wave PAW DFT, on periodic slabs. Learned potentials quenched any glass and proposed the poses and paths, and r²SCAN+rVV10 refined the lowest, so it gives the structures, bond lengths and charges. The other functionals' energies are single points on those structures, with hybrids only where the slab has a gap. A lower pose or path may exist, and only a few sorts of first reaction were searched.", "known_errors": "Such calculations failed our test of whether they predict a measured selectivity. A kinetic rule, which we fixed beforehand, turned their energies into a call of growth on one surface, on the other, or with no selectivity. It was right for 22 of 50 published cases (44%), where always saying “no selectivity” is right for 25. Of the 25 selective cases it got 6 and had 3 backwards, and it called 9 of the other 25 selective. Where all the functionals agreed it was right for 19 of 38. On 24 further cases it got 11, as does that same guess. This tests the slabs, the energies and that rule together, and says nothing of any one energy's accuracy. The simpler comparisons of rates that are given here weren't tested themselves, and neither they nor the methods' agreement should be read as a forecast of whether or where a film grows. Each surface is one small, ideal patch, which is taken to stay as it is. A rate is that of the most reactive site that was found, however scarce, so a face with few such sites can seem as reactive as one with many. Steps, grain boundaries, dirt, later reactions, the precursor's decomposition in the gas and the growth of nuclei are left out, so a ratio of first steps' rates isn't a film's selectivity. This method's transition states missed our check against measurements: r²SCAN+rVV10 put 18 of 19, mostly of small molecules on silicon and metals, lower against the gas than experiments do, and was off by 0.38 eV on average (76% of their mean size, or 3.7 decades in a rate at 250 °C), and rev-vdW-DF2 by 0.30 eV (59%). A second check judged r²SCAN+rVV10's mean errors by pass marks that we fixed beforehand. Its measurements are mostly of small molecules, and its desorptions mostly of weakly bound ones, near 200 K. The 55 free-energy barriers to desorption from metals were 22% off, mostly too high, which passes, but is no better than guessing one value for all (rev-vdW-DF2 was 30% off, mostly too low, and misses). Without Au and Ag r²SCAN+rVV10's error is 32%, which would miss. The 31 on bare oxides and graphite were 18% off, which passes (rev-vdW-DF2 was 29% off, and misses). The 20 prefactors of desorption were 1.5 decades off, mostly too high, which only just passes, but is no better than guessing one value for all. The 16 free-energy barriers to a first reaction on metals were 26% off, mostly too low, which misses (rev-vdW-DF2 was 26% off, mostly too low, and misses). The 14 free-energy barriers to a layer's decomposition on metals were 51% off, mostly too high, which misses, and is no better than guessing one value for all (rev-vdW-DF2 was 50% off, and misses). The worst was four times too high, in a perfect layer that left its fragments no free site, and 3 more layers gave no value. The 10 chances that a precursor reacts at a collision were 4.2 decades off, too high in 8, which misses, and is no better than guessing one value for all (rev-vdW-DF2 was 4.0 decades off, too high in 8, and misses). About half of those references are our estimates from the dose that saturates a face, whereas the calculation is for its best site. The 12 chances that H₂ or CH₄ reacts at a collision with a metal were 1.6 decades off, too high in 12, which passes (rev-vdW-DF2 was 1.0 decades off, too high in 10, and passes). The 43 full layers' densities were 27% off, which misses. On metals the outcome was right for 42 of 43 molecules that react on heating, and 18 of 27 that leave whole, which misses. Another 5 of its slowest cases hadn't ended. No rate was checked for a precursor of Mo, Ru or Hf, on a native oxide, or for any precursor on a layer. The SiO₂ slab isn't in its lowest form. The values here count from the slab as it was prepared, unless they say otherwise.", "definitions": "Energies are electronic ones, in eV, with no zero-point term. A binding energy, a top and a reaction energy count from the surface and the molecule apart, and are negative where they lie lower. A reaction's top is its highest saddle, or what stands in for one, and its products may lie higher still. Its barrier is that top above the whole molecule's bound state, as it's given. No barrier was searched between that state and the gas or a path's start, so the desorption barrier is taken as the binding's size. A reaction's values are those of the site where its path was followed, and its product may lie lower at another. A table of the fastest reaction's rates takes each method's own fastest at each temperature. A star marks what is bound to the surface, and ·H a molecule or ligand that has taken up a hydrogen.", "rates": {"about": "Rates are by transition-state theory, from each named method's energies on r²SCAN+rVV10's structures, with a value for each temperature. The spread is the range of the methods' logarithms. rev-vdW-DF2 and optB88-vdW are close kin, so their agreement shows little. Gases are ideal, with their translation, rigid rotation, symmetry number and spin. Calculated vibrations are r²SCAN+rVV10's harmonic ones, of the whole molecule and of the surface's light atoms that it engages. A small imaginary one counts as real, and any under 50 cm⁻¹ is raised to that. Estimated vibrations come from a rule of ours, which turns a gas's rigid motions into soft vibrations and is fitted to calculated ones, so their prefactors are only typical ones. On 919 calculated states, most of them outside that fit, it misses the free energy's thermal part by 12% on average (about 13-fold in a rate at 280 °C), and by far more with bulky ligands, so it's shifted to match a like calculated state where there is one. Where H₂ meets a precursor's fragment, the estimate for a top or an added product is instead the median of the like calculated ones, which misses those by 7% on average. Every site is taken to cover 0.2 nm², to match the calculated one, to ignore its neighbours and to trap each molecule that strikes it while it's empty. Desorption follows from that by detailed balance. “At once” marks a constant over kT/h, about 10¹³ s⁻¹, where this theory fails and no spread is given. A reaction's rate is how fast an unreacted site is converted for good, if that were its only reaction. A product can fall back until its by-product leaves, or until a further step uses it up, which is assumed to take a second. Only the time that a site spends unreacted is counted, so a rate can exceed that step's. The rate includes the wait for a molecule, so it can't exceed the collisions, and methods that all reach that limit may still differ on the barrier. Tunnelling, other conformers and a weakly bound molecule's free gliding are left out, so the spread isn't the whole error. These are single steps on an ideal face, and not rates of growth.", "celsius": [250, 400, 550], "pressures_Pa": {"co-reactant": 100}}, "surfaces": {"oxidised Mo": {"is": "amorphous MoO₃ with 4.1 OH per nm² (a model of molybdenum's native oxide)", "note": "This is one patch of 1.5 nm² of one glass, whose sites differ from each other and from other patches'. It has a hollow about 5 Å deep. All of its Mo is Mo(VI), where a real native oxide has lower oxides and the metal beneath it, which can take or give electrons.", "slab's_band_edges_from_the_vacuum_eV": {"r²SCAN+rVV10": {"highest_filled": -8.36, "lowest_empty": -6.07}, "HSE06-D3(BJ)": {"highest_filled": -9.15, "lowest_empty": -5.84}}}, "SiO₂": {"is": "amorphous SiO₂ with 4.1 OH per nm²", "note": "This is one patch of 1.5 nm² of one glass, whose sites differ from each other and from other patches'. It has strained small rings, and hollows about 5 Å deep.", "slab's_band_edges_from_the_vacuum_eV": {"r²SCAN+rVV10": {"highest_filled": -8.15, "lowest_empty": -1.93}, "HSE06-D3(BJ)": {"highest_filled": -9.09, "lowest_empty": -1.75}}}}, "precursor_on_the_clean_surfaces": {"oxidised Mo": {"cell": "1.46 nm², 105 atoms before the gas, 1×1 k-points and 540 eV", "doubts": ["Some of these results are doubtful; see the notes after them."], "whole_molecule": {"held_by": "1 bond between its Mo and the face's O and 2 hydrogen bonds between its Cl and the face's H", "shortest_distances_Å": {"its Mo to the face's O": 2.08, "its Cl to the face's H": 2.13}, "its_most_stretched_bond": "Mo–Cl, by 7%", "bader_charge_of_the_bound_molecule_e": 0.04, "binding_energy_eV": {"r²SCAN+rVV10": -1.14, "rev-vdW-DF2": -1.0, "optB88-vdW": -1.2, "HSE06-D3(BJ)": -0.95, "spread": "0.25 eV (22%)"}, "vibrations": "calculated", "desorption": {"log10_prefactor_per_second_at_400_C": 17.2, "log10_rate_constant_per_second": {"r²SCAN+rVV10": [7.4, 9.6, 11.0], "rev-vdW-DF2": [8.7, 10.7, 11.8], "optB88-vdW": [6.8, 9.2, 10.6], "HSE06-D3(BJ)": [9.3, 11.1, 12.2], "spread": [2.5, 1.9, 1.6]}}}, "fastest_reaction_by_r²SCAN+rVV10_at_400_C": {"equation": "O–H* + MoCl₅ → O–MoCl₄* + HCl, with that O pulled off the face", "doubts": ["Some of these results are doubtful; see the notes after them."], "sort": "exchange of its Cl with the face's O–H", "lengths_at_its_top_Å": {"O–H, parting": 2.06, "H–Cl, forming": 1.31, "Mo–O, forming": 1.81}, "reaction_energy_with_the_by_product_in_the_gas_eV": {"r²SCAN+rVV10": -0.78, "rev-vdW-DF2": -0.79, "optB88-vdW": -0.9}, "vibrations": "calculated and estimated", "log10_prefactor_per_second_at_400_C": 13.0, "notes_on_the_results": {"doubts": ["A constrained structure stands in for its transition state, so its rate is rough."]}}, "other_reactions": [{"equation": "MoCl₅ → MoCl₄* + Cl*", "doubts": ["Some of these results are doubtful; see the notes after them."], "r²SCAN+rVV10": {"reaction_energy_eV": -1.24}, "notes_on_the_results": {"doubts": ["Its top is a constrained structure, and no saddle.", "At 400 °C its product mostly falls back.", "Its reaction energy is that of a lower form of the product, to which no way was calculated."]}}], "notes_on_the_results": {"doubts": ["D3's coefficients for Mo switch near these structures, by a step of about 0.18 eV for each such atom, so HSE06-D3(BJ)'s values are less sure."]}}, "SiO₂": {"cell": "1.45 nm², 101 atoms before the gas, 1×1 k-points and 540 eV", "whole_molecule": {"held_by": "1 bond between its Mo and the face's O and 1 hydrogen bond between its Cl and the face's H", "shortest_distances_Å": {"its Mo to the face's O": 2.28, "its Cl to the face's H": 2.11}, "bader_charge_of_the_bound_molecule_e": -0.04, "binding_energy_eV": {"r²SCAN+rVV10": -1.08, "rev-vdW-DF2": -0.9, "optB88-vdW": -1.18, "HSE06-D3(BJ)": -1.15, "spread": "0.28 eV (26%)"}, "vibrations": "calculated", "desorption": {"log10_prefactor_per_second_at_400_C": 17.6, "log10_rate_constant_per_second": {"r²SCAN+rVV10": [8.3, 10.4, 11.7], "rev-vdW-DF2": [11.7, 12.8], "optB88-vdW": [7.4, 9.7, 11.1], "HSE06-D3(BJ)": [7.6, 9.9, 11.3]}}}, "fastest_reaction_by_r²SCAN+rVV10_at_400_C": {"equation": "O–H* + MoCl₅ → O–MoCl₄* + HCl", "doubts": ["Some of these results are doubtful; see the notes after them."], "sort": "exchange of its Cl with the face's O–H", "lengths_at_its_top_Å": {"O–H, parting": 1.83, "H–Cl, forming": 1.31, "Mo–O, forming": 1.96}, "reaction_energy_with_the_by_product_in_the_gas_eV": {"r²SCAN+rVV10": -0.2, "rev-vdW-DF2": -0.15, "optB88-vdW": -0.4, "HSE06-D3(BJ)": -0.35, "spread": "0.25 eV (125%)"}, "the_same_with_the_product_settled_to_a_lower_form_which_the_rates_do_not_use_eV": {"r²SCAN+rVV10": -0.67, "rev-vdW-DF2": -0.5, "optB88-vdW": -0.65, "HSE06-D3(BJ)": -0.72, "spread": "0.22 eV (33%)"}, "desorption_barrier_of_the_by_product_eV": {"r²SCAN+rVV10": 0.34, "rev-vdW-DF2": 0.31, "optB88-vdW": 0.4, "HSE06-D3(BJ)": 0.37, "spread": "0.09 eV (26%)"}, "vibrations": "calculated", "log10_prefactor_per_second_at_400_C": 13.3, "notes_on_the_results": {"doubts": ["Another proposed path, which might be lower, came to nothing in DFT."]}}, "other_reactions": [{"equation": "MoCl₅ → MoCl₄* + Cl*", "no_result": "DFT followed it, but its top, its product or its rate was unsound, so its values are left out. As calculated it wasn't clearly faster than those that are given, though it might be."}]}}, "co_reactant_on_the_clean_surface": {"oxidised Mo": {"cell": "1.46 nm², 105 atoms before the gas, 1×1 k-points and 540 eV", "doubts": ["Some of these results are doubtful; see the notes after them."], "whole_molecule": {"held_by": "no bond or hydrogen bond, going by distances", "shortest_distances_Å": {"its H to the face's H": 2.06}, "bader_charge_of_the_bound_molecule_e": 0.01, "binding_energy_eV": {"r²SCAN+rVV10": -0.12, "rev-vdW-DF2": -0.12, "optB88-vdW": -0.14, "HSE06-D3(BJ)": -0.16, "ωB97M-V": -0.12, "spread": "0.04 eV (33%)"}, "vibrations": "calculated", "desorption": {"log10_prefactor_per_second_at_400_C": 13.1, "log10_rate_constant_per_second": {"r²SCAN+rVV10": ["at once", 13.1, 13.1], "rev-vdW-DF2": ["at once", "at once", 13.1], "optB88-vdW": [12.9, 13.0, 13.0], "HSE06-D3(BJ)": [12.7, 12.8, 12.9], "ωB97M-V": ["at once", 13.1, 13.1], "spread": [null, null, 0.2]}}}, "fastest_reaction_by_r²SCAN+rVV10_at_400_C": {"equation": "OH* + H₂ → H* + H₂O", "doubts": ["Its top is the highest structure on the lowest way through all that DFT's search calculated, and may be no true saddle.", "Some of these results are doubtful; see the notes after them."], "sort": "condensation of its H–H with the face's O–H group", "lengths_at_its_top_Å": {"H–H, parting": 1.04, "H–O, forming": 1.22, "Mo–H, forming": 2.0}, "barrier_eV": {"r²SCAN+rVV10": 1.15, "rev-vdW-DF2": 1.14, "optB88-vdW": 1.17, "HSE06-D3(BJ)": 1.1, "ωB97M-V": 1.41, "spread": "0.31 eV (27%)"}, "top_eV": {"r²SCAN+rVV10": 1.03, "rev-vdW-DF2": 1.02, "optB88-vdW": 1.03, "HSE06-D3(BJ)": 0.94, "ωB97M-V": 1.29, "spread": "0.35 eV (34%)"}, "reaction_energy_with_the_by_product_in_the_gas_eV": {"r²SCAN+rVV10": 1.98, "rev-vdW-DF2": 1.87, "optB88-vdW": 1.92, "HSE06-D3(BJ)": 1.58, "ωB97M-V": 1.69, "spread": "0.40 eV (20%)"}, "desorption_barrier_of_the_by_product_eV": {"r²SCAN+rVV10": 1.81, "rev-vdW-DF2": 1.64, "optB88-vdW": 1.67, "HSE06-D3(BJ)": 1.67, "ωB97M-V": 1.6, "spread": "0.21 eV (12%)"}, "vibrations": "calculated", "log10_prefactor_per_second_at_400_C": 10.6, "notes_on_the_results": {"doubts": ["An approximate top stands in for its transition state, so its rate is rough."]}}, "log10_rate_of_the_fastest_reaction_per_site_per_second": {"rev-vdW-DF2": [-11.6, -7.4, -4.8], "optB88-vdW": [-12.1, -7.8, -5.1], "HSE06-D3(BJ)": [-8.8, -5.3, -3.2], "ωB97M-V": [-6.6, -4.7]}, "other_reactions": [{"equation": "H₂ → H* + H*", "doubts": ["Some of these results are doubtful; see the notes after them."], "r²SCAN+rVV10": {"top_eV": 1.52, "reaction_energy_eV": 1.02}, "notes_on_the_results": {"doubts": ["At 400 °C its product mostly falls back.", "Its reaction energy is that of a lower form of the product, to which no way was calculated."]}}], "notes_on_the_results": {"doubts": ["D3's coefficients for Mo switch near these structures, by a step of about 0.18 eV for each such atom, so HSE06-D3(BJ)'s values are less sure."]}}}, "co_reactant_on_what_the_precursor_leaves_at_250_C": {"oxidised Mo": {"cell": "1.46 nm², 109 atoms before the gas, 1×1 k-points and 540 eV", "doubts": ["Some of these results are doubtful; see the notes after them."], "whole_molecule": "No adsorbed state in which it stays whole is given.", "fastest_reaction_by_r²SCAN+rVV10_at_400_C": {"equation": "MoOCl₄* + H₂ → MoHOCl₃* + HCl", "doubts": ["Its top is the highest structure on the lowest way through all that DFT's search calculated, and may be no true saddle.", "Some of these results are doubtful; see the notes after them."], "sort": "transfer of its hydrogen to the fragment's Cl", "lengths_at_its_top_Å": {"H–H, parting": 0.86, "H–Cl, forming": 1.83, "Mo–H, forming": 1.93}, "reaction_energy_with_the_by_product_in_the_gas_eV": {"r²SCAN+rVV10": 0.82, "rev-vdW-DF2": 0.82, "optB88-vdW": 0.85, "HSE06-D3(BJ)": 0.38, "spread": "0.47 eV (57%)"}, "vibrations": "calculated and estimated", "notes_on_the_results": {"doubts": ["An approximate top stands in for its transition state, so its rate is rough."]}}, "log10_rate_of_the_fastest_reaction_per_site_per_second": {"r²SCAN+rVV10": [-8.8, -6.1, -4.3], "rev-vdW-DF2": [-9.0, -6.2, -4.4], "optB88-vdW": [-9.5, -6.6, -4.7], "HSE06-D3(BJ)": [-9.3, -6.4, -4.6], "spread": [0.7, 0.5, 0.4]}, "other_reactions": [{"equation": "MoOCl₄* + H₂ → MoHCl₄(OH)*", "doubts": ["Some of these results are doubtful; see the notes after them."], "r²SCAN+rVV10": {"reaction_energy_eV": 0.82}, "notes_on_the_results": {"doubts": ["Its top is a constrained structure, and no saddle.", "At 400 °C its product mostly falls back."]}}], "notes_on_the_results": {"doubts": ["No bound state of the whole molecule was found.", "D3's coefficients for Mo switch near these structures, by a step of about 0.17 eV for each such atom, so HSE06-D3(BJ)'s values are less sure."]}}}, "comparison": {"about": "These are calculated steps on ideal slabs, and no forecast of whether or where a film grows, even where the methods agree. A rule that we built on such steps called 22 of 50 published cases of selective deposition rightly (44%), where always saying “no selectivity” gets 25. What follows comes from the same states as the rates above. The precursor's uptake is how often an empty site gains it for at least a second. Where the bound molecule stays that long, every collision is assumed to count, less any that a calculated saddle before that state turns back. Otherwise it's the collisions times the chance of its likeliest reaction that leaves its central atom there. It has a range where a product can fall back or carry that atom off, or where the whole molecule, if it ignored its neighbours, would fill most sites but leaves within a second, as the further step that uses that state up takes a second or no time. Where r²SCAN+rVV10 has a by-product leave within that second, its calculated exit is the further step, and gives no range.", "log10_of_the_precursor's_uptake_on_oxidised Mo_over_that_on_SiO₂": {"r²SCAN+rVV10": ["-1.7 to 1.0", "-1.3 to 1.5", "-1.0 to 1.5"], "rev-vdW-DF2": ["-1.5 to 1.9", "-1.1 to 2.2", "-0.9 to 2.0"], "optB88-vdW": ["-1.3 to 0.0", "-1.6 to 0.4", "-1.4 to 0.7"], "HSE06-D3(BJ)": ["-4.1 to -1.7", "-3.3 to -1.5", "-2.7 to -1.2"], "spread": [3.6, 3.7, 3.2]}, "at_400_C": "By r²SCAN+rVV10, on oxidised Mo the precursor is taken up by reacting (O–H* + MoCl₅ → O–MoCl₄* + HCl, with that O pulled off the face), at very roughly 10^1 s⁻¹, or at very roughly 10^4 s⁻¹ if the product of another path (MoCl₅ → MoCl₄* + Cl*), which can fall back, is used up at once. On oxidised Mo the top is no saddle, so the rate is rough. On SiO₂ the precursor is taken up by reacting (O–H* + MoCl₅ → O–MoCl₄* + HCl), at about 10^2 s⁻¹. On SiO₂ that reaction may have an easier way than the one that is given, so the rate may be too low. Its calculated uptake is left undecided between the two by r²SCAN+rVV10, rev-vdW-DF2 and optB88-vdW, but at least tenfold faster on SiO₂ by HSE06-D3(BJ). It's over 1 s⁻¹ on both by r²SCAN+rVV10, rev-vdW-DF2 and optB88-vdW."}, "run_times": {"about": "Measured hours of all the calculations that this pair draws on, most of which other records share. A card is a GPU.", "programs": ["dft", "dft", "PET-MAD-S 1.6.0", "simple-dftd3 1.7"], "r²SCAN+rVV10": {"core_hours": 1276.56}, "rev-vdW-DF2": {"core_hours": 22.49}, "optB88-vdW": {"core_hours": 23.53}, "HSE06-D3(BJ)": {"core_hours": 53.24, "card_hours": 0.14}, "ωB97M-V": {"core_hours": 2.72, "card_hours": 0.18}, "searches, and other runs": {"core_hours": 181.53, "card_hours": 0.19}}}